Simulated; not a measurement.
{"formula": "Zr6CoGa2H10", "space_group": "P-62c", "property": "orbital make-up of the electronic states", "method": {"name": "r²SCAN, with Löwdin's projections of the states", "program": "our DFT code", "known_error": "In our tests on 61 crystals, our DFT code and VASP agreed within 0.05 eV on a centre and 1 point on a share nine times in ten, but another choice of orbitals often changes a share by 10 to 60% of itself, and typically moves a centre by 0.1 eV, or by 0.3 for an early metal's d and 0.7 for a metal's p."}, "notes": ["Our DFT code projects the states on free atoms' orbitals, made orthogonal by Löwdin's method, and our own script averages over energy, so counts and shares are approximate.", "A shell's centre is the mean energy of the middle 80% of its filled states, over all its element's atoms, and its marks are the means around their 10% and 90% points. Its count includes its share of the bonds, so a formally empty shell has one too.", "Energies are from the Fermi level, and states are counted down to −12 eV, or −17 for Zr 4d, Ga 4s and Ga 4p. A shell may have gaps between its marks, so its centre is a mean and needn't be a level. Weight in a distant band can pull a mark far out, and the centre too.", "Densities of states are of both spins, and are converged to about 5%, except beside narrow peaks and in dips. Those at the Fermi level are averaged over about 0.1 eV, so beside a steep edge they take in its tail.", "The rest of the states lies in shells that aren't named, such as most elements' outer s, or in no orbital, as between the atoms. Most metals' empty p shells aren't projected on, so their neighbours' counts and shares take in part of that weight.", "The remaining notes are on the crystal's structure and ground state.", "r²SCAN can give a metal moments that are too large, or that the real one lacks, and can choose the wrong order."], "caution": "The crystal's structure or ground state is in some doubt; see the notes after the results.", "structure": {"cell": {"a": 8.05, "c": 7.085}, "sites": [["Zr", "6g", 0.2649, 0, 0], ["Zr", "6h", 0.0481, 0.6263, 0.25], ["Co", "2b", 0, 0, 0.25], ["Ga", "4f", "1/3", "2/3", 0.5507], ["H", "2a", 0, 0, 0], ["H", "6g", 0.723, 0, 0], ["H", "6h", 0.113, 0.409, 0.25], ["H", "6h", 0.2396, 0.1203, 0.25]], "relaxed_in": "r²SCAN", "starting_structure": "a calculated one from the Materials Cloud three-dimensional crystals database, as copied in the data set Massive Atomic Diversity"}, "values": {"filled_shells": {"Zr 4d": {"electrons_per_atom": 3.1, "centre_eV": -3.02, "lower_mark_eV": -6.9, "upper_mark_eV": -0.4}, "Co 3d": {"electrons_per_atom": 7.9, "centre_eV": -2.47, "lower_mark_eV": -5.2, "upper_mark_eV": -1.1}, "Ga 4s": {"electrons_per_atom": 1.2, "centre_eV": -6.55, "lower_mark_eV": -8.3, "upper_mark_eV": -4.7}, "Ga 4p": {"electrons_per_atom": 2.3, "centre_eV": -2.36, "lower_mark_eV": -6.2, "upper_mark_eV": -1.0}, "H 1s": {"electrons_per_atom": 1.1, "centre_eV": -6.55, "lower_mark_eV": -8.6, "upper_mark_eV": -4.1}}, "states_at_the_fermi_level_per_eV_per_atom": 0.16, "mean_states_per_eV_per_atom_in_ranges_from_the_fermi_level": {"−1.5 to 0 eV": 0.31, "−0.3 to 0 eV": 0.26, "0 to 0.3 eV": 0.24, "0 to 1.5 eV": 0.32}, "shares_at_the_fermi_level_percent": {"Zr 4d": 74, "Co 3d": 12, "Ga 4p": 6, "H 1s": 3, "the rest": 4}, "states_at_the_fermi_level_per_eV_per_atom_of_its_element": {"Zr 4d": 0.38, "Co 3d": 0.37, "Ga 4s": 0.007, "Ga 4p": 0.085, "H 1s": 0.009}}, "ground_state": {"method": "r²SCAN", "program": "our DFT code", "energy_above_hull_meV_per_atom": 95, "magnetic_order": "antiferromagnetic"}, "notes_on_the_results": {"notes": ["Within 1.5 eV of the Fermi level the density of states, per eV and atom and averaged over about 0.1 eV, is highest (0.57) at +0.65 eV. It stays above half of that from +0.18 to +0.93 eV. Within 1.5 eV of the Fermi level it is lowest (0.14) at −1.10 eV.", "The remaining notes are on the crystal's structure and ground state.", "The ground state's bands, in r²SCAN, touch or overlap only slightly, and that functional can close a real gap."]}, "run_times": {"this_property": ["Our DFT code, r²SCAN single point with density of states (38 atoms, 5×5×5 k-mesh, 10×10×10 k-mesh for the density of states, spin-polarised): 4.2 min on 16 vCPUs (AMD EPYC)."]}}